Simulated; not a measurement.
{"film": "amorphous In–Ga–Zn oxide (In:Ga:Zn = 2:1:3)", "defect": "one H in an oxygen vacancy", "method": "Plane-wave PAW DFT in VASP 6.6.1, with the potentials In_d, Ga_d_GW, Zn, O and H, at 450 eV, in a periodic amorphous cell of about 72 metal atoms, made self-consistent at the one k-point (¼, ¼, ¼). Each run begins with a rough one in PBEsol, which in a charged cell gives a BRMIX warning, as it starts from neutral atoms. Every run is a single point at a structure that r²SCAN relaxed in our DFT code, in a cell that a learned potential had quenched. A defect's structure is a minimum from a search about one site. It needn't be the lowest there, nor its charge the stable one. The cell has one defect for about 100 O, and a uniform background cancels any charge. Its O are matched to the perfect film's by the least movement, which also names any vacant site, and a distance from the defect is from the nearest of that site and its H. r²SCAN and LAK are meta-GGAs, and HSE06 is a screened hybrid. A hyperfine coupling, as ESR or ENDOR sees it, is between the cell's one unpaired electron and a nucleus, with the atoms at rest, scalar relativity and no spin–orbit coupling. It has an isotropic (Fermi contact) part and a dipolar one, and its principal values include both. The core's polarisation is included for O, and left out for the metals. The nuclear g-factors are 5.586 for ¹H, −0.758 for ¹⁷O, 1.231 for ¹¹⁵In, 1.344 for ⁶⁹Ga and 0.350 for ⁶⁷Zn, from PySCF's table. An atom's spin is that within its own sphere, so the atoms' spins add up to less than one, and H's small sphere holds only about 37% of a neutral H atom's. The spread is the share of the atoms over which the spin lies, by the participation ratio of their spins' sizes. The pattern's standard deviation is that in field of all the ESR lines together, resolved splittings included, from the couplings of all the cell's In, Ga and H, taken as those isotopes, over all directions, at a g of 2 and in a much greater field. It isn't one line's width, and where one nucleus gives most of it, ESR may see separate lines. In, Ga and Zn count as bonded to O within 2.65, 2.35 and 2.5 Å, and to H within 2.45, 2.2 and 2.25, and H to O within 1.3.", "film's_making": "The film is modelled by 7 cubic, periodic and stoichiometric cells of 162 atoms, with no surface and no hydrogen of their own. A learned potential cooled each from a melt, at 10 K/ps from 1,900 to 700 K, at no pressure. 3 more of this film's cells were dropped for beginning to crystallise. r²SCAN relaxed the cells to zero pressure, though a cube keeps a shear stress of about 1 GPa, and aged them: it put a vacancy (neutral, and +2) or a proton at each O, or a hydride beside each metal atom, relaxed, undid that and relaxed again, and kept any form that was over 0.04 eV lower with no O–O or metal–metal bond. A wider search can still find lower ones. A sputtered or ALD film isn't made so, and its structure may differ.", "known_errors": "Such a form is almost never the stable one, and many sites have none. Of about 2,100, 99% lay over the mean of the two neighbouring charges in HSE06, and a neutral H atom by 1.7 to 3.2 eV. In eight small radicals in r²SCAN, each element's largest principal values were on average within 3% of those of PySCF with all electrons. In another, whose spin lies in a p orbital of O, r²SCAN's isotropic part there was 50% too large, and HSE06's 4%. At a Zn with spin in its d shell, the core's term that is left out can exceed the isotropic coupling. In six defects' cells in r²SCAN, four k-points moved the largest isotropic coupling by at most 3%, though in three the gap closed, so a larger cell, which wasn't tried, might not hold the electron so. LAK's and HSE06's values are at r²SCAN's structure, and would differ at their own. No second code has repeated a film.", "lab_check": "Against the largest principal values at ten nuclei, of interstitial Zn in ZnSe, H in CaF₂, muonium in MgO and the radicals ZnH, GaO and InO, HSE06's median miss was 5%, with eight within 30%, which passes our bars of 15% and three quarters. r²SCAN's was 5%, and LAK's 6%. But the only Ga and In among them, in GaO and InO, were 46 and 68% too small in HSE06, 30 and 44% in r²SCAN, and 10 and 12% in LAK. We found no measured coupling of a vacancy, or in a film.", "series": "Hyperfine couplings: single H atoms in oxygen vacancies in amorphous In–Ga–Zn oxide (In:Ga:Zn = 2:1:3)", "cell": {"name": "cell 4, site 109", "atoms_with_no_defect": "In24 Ga12 Zn36 O90", "side_Å": 12.63, "film's_density_g/cm³": 6.06}, "charge": "0", "hydrogen_is": "H on metal", "metals_about_the_vacant_site_in_the_perfect_film": "GaZn3", "atoms_within_4_Å_of_the_defect_or_described_below,_by_their_numbers_in_this_cell,_xyz_in_Å": "the vacant site: 0.04 -2.72 2.16; H 161: 0.00 0.00 0.00; Zn 58: 1.60 -3.06 2.27; Zn 55: 1.57 -0.43 -0.27; Ga 30: -0.80 1.29 -0.92; Zn 71: -0.49 -4.40 3.17; Zn 36: -0.61 -0.79 2.25; O 76: -1.53 -1.77 0.92; Zn 50: -0.77 -3.39 0.21; O 126: -1.10 -0.29 -2.27; O 113: -0.19 2.53 0.39; Zn 47: -2.41 -1.07 -0.89; O 88: -2.31 -4.10 2.83; O 135: 2.42 1.32 -0.58; O 150: -2.60 1.01 -0.53; O 91: 2.42 -1.61 1.02; O 121: 0.24 0.78 2.87; O 151: 1.85 -1.06 -2.16; O 90: 0.07 -3.67 5.05; O 106: -0.70 -5.31 0.65; O 137: 2.40 -4.56 1.38; O 89: -2.27 -1.00 3.40; O 109: 2.76 -2.41 3.70; O 82: 0.13 2.15 -2.29; Zn 70: -3.09 -2.32 2.14; Ga 29: -0.61 2.29 2.13; In 16: 1.08 -1.84 5.05; O 130: 0.94 -3.59 -0.81; O 133: 0.71 -5.74 3.57; Zn 44: 0.18 -1.08 -3.45; Zn 64: 2.87 -3.26 -0.07; In 22: 1.84 3.15 0.18; In 7: 2.04 1.36 -2.73; O 156: -2.42 2.01 2.36; O 102: -2.18 -3.06 -1.24; In 18: 4.26 -5.59 1.63", "about_this_form": ["This form is a separate and much higher structure, and not the next lower charge's form with one electron fewer."], "electrons": "one more than O²⁻, OH⁻, H⁻ and H₂ need", "spin's_spread": {"r²SCAN": 0.082, "LAK": 0.073, "HSE06": 0.067}, "atom_with_the_most_spin_in_its_sphere": {"r²SCAN": "Zn 58", "LAK": "Zn 58", "HSE06": "Zn 58"}, "nuclei,_which_are_any_H_and_the_atoms_with_the_most_spin_or_contact_density": [{"nucleus": "¹H of atom 161", "neighbours_(and_how_many_O_each_metal_has)": "Zn at 1.65 Å (3 O), Ga at 1.77 Å (4 O); nearest O at 2.52 and 2.54 Å", "spin_in_s,_p_and_d": {"r²SCAN": "0.001 0.000 0.000", "LAK": "0.000 0.000 0.000", "HSE06": "0.001 0.000 0.000"}, "isotropic_coupling_MHz": {"r²SCAN": 2.5, "LAK": 1.1, "HSE06": 2.3}, "principal_values_MHz": {"r²SCAN": [1.5, 1.7, 4.1], "LAK": [0.2, 0.3, 2.8], "HSE06": [1.3, 1.4, 4.1]}}, {"nucleus": "⁶⁷Zn of atom 58", "neighbours": "O at 1.92, 1.96 and 2.08 Å; nearest metal Zn at 2.64 Å", "from_the_defect_Å": 1.59, "in_the_perfect_film": "O at 1.88, 1.94, 1.97 and 2.23 Å; nearest metal Zn at 2.61 Å", "moved_from_there_Å": 0.62, "spin_in_s,_p_and_d": {"r²SCAN": "0.067 0.061 -0.003", "LAK": "0.074 0.068 -0.008", "HSE06": "0.073 0.063 -0.002"}, "isotropic_coupling_MHz": {"r²SCAN": 307, "LAK": 322, "HSE06": 323}, "principal_values_MHz": {"r²SCAN": [296, 297, 326], "LAK": [311, 312, 344], "HSE06": [312, 313, 344]}}, {"nucleus": "¹⁷O of atom 109", "neighbours_(and_how_many_O_each_metal_has)": "Zn at 1.96 Å (3 O), Zn at 2.01 Å (4 O), In at 2.21 Å (5 O), In at 2.23 Å (5 O)", "from_the_defect_Å": 3.14, "in_the_perfect_film": "Zn at 1.94 Å (4 O), Zn at 2.02 Å (4 O), In at 2.24 Å (5 O), In at 2.24 Å (5 O)", "moved_from_there_Å": 0.09, "spin_in_s,_p_and_d": {"r²SCAN": "0.005 0.047 0.000", "LAK": "0.005 0.049 0.000", "HSE06": "0.006 0.046 0.000"}, "isotropic_coupling_MHz": {"r²SCAN": -44.6, "LAK": -44.9, "HSE06": -47.1}, "principal_values_MHz": {"r²SCAN": [-35.3, -35.4, -63.1], "LAK": [-35.8, -36.2, -62.6], "HSE06": [-37.6, -37.6, -66.0]}}, {"nucleus": "⁶⁷Zn of atom 71", "neighbours": "O at 1.85, 1.87 and 2.10 Å; nearest metal Zn at 2.64 Å", "from_the_defect_Å": 2.03, "in_the_perfect_film": "O at 1.88, 1.96, 1.97 and 2.03 Å; nearest metal Zn at 2.61 Å", "moved_from_there_Å": 0.39, "spin_in_s,_p_and_d": {"r²SCAN": "0.009 0.022 0.019", "LAK": "0.008 0.024 0.019", "HSE06": "0.011 0.025 0.016"}, "isotropic_coupling_MHz": {"r²SCAN": 38.0, "LAK": 31.7, "HSE06": 46.3}, "principal_values_MHz": {"r²SCAN": [29.6, 34.9, 49.4], "LAK": [22.7, 28.1, 44.2], "HSE06": [38.1, 42.5, 58.1]}}, {"nucleus": "¹⁷O of atom 76", "neighbours_(and_how_many_O_each_metal_has)": "Zn at 1.89 Å (3 O), Zn at 1.93 Å (4 O), Zn at 2.06 Å (5 O), Zn at 2.14 Å (5 O)", "from_the_defect_Å": 2.22, "in_the_perfect_film": "Ga at 1.87 Å (4 O), Zn at 1.97 Å (4 O), Zn at 2.02 Å (4 O), Zn at 2.20 Å (5 O)", "moved_from_there_Å": 2.08, "spin_in_s,_p_and_d": {"r²SCAN": "0.003 0.047 0.000", "LAK": "0.003 0.050 0.000", "HSE06": "0.004 0.045 0.000"}, "isotropic_coupling_MHz": {"r²SCAN": -28.6, "LAK": -30.9, "HSE06": -29.2}, "principal_values_MHz": {"r²SCAN": [-19.3, -19.6, -47.0], "LAK": [-21.6, -21.9, -49.0], "HSE06": [-19.9, -20.2, -47.4]}}, {"nucleus": "¹¹⁵In of atom 16", "neighbours": "O at 2.06, 2.09, 2.11, 2.23 and 2.23 Å; nearest metal Ga at 3.00 Å", "from_the_defect_Å": 3.19, "in_the_perfect_film": "O at 2.06, 2.07, 2.10, 2.23 and 2.24 Å; nearest metal Ga at 3.01 Å", "moved_from_there_Å": 0.12, "spin_in_s,_p_and_d": {"r²SCAN": "0.003 0.003 0.004", "LAK": "0.001 0.002 0.004", "HSE06": "0.003 0.004 0.004"}, "isotropic_coupling_MHz": {"r²SCAN": 85, "LAK": 33, "HSE06": 96}, "principal_values_MHz": {"r²SCAN": [76, 77, 102], "LAK": [23, 25, 50], "HSE06": [86, 87, 116]}}, {"nucleus": "¹¹⁵In of atom 18", "neighbours": "O at 2.09, 2.14, 2.18, 2.23 and 2.24 Å; nearest metal Zn at 2.96 Å", "from_the_defect_Å": 5.12, "in_the_perfect_film": "O at 2.07, 2.10, 2.16, 2.20 and 2.24 Å; nearest metal Zn at 3.01 Å", "moved_from_there_Å": 0.12, "spin_in_s,_p_and_d": {"r²SCAN": "0.004 0.001 0.000", "LAK": "0.003 0.001 0.000", "HSE06": "0.003 0.001 0.000"}, "isotropic_coupling_MHz": {"r²SCAN": 108, "LAK": 85, "HSE06": 92}, "principal_values_MHz": {"r²SCAN": [107, 107, 111], "LAK": [83, 83, 88], "HSE06": [90, 90, 95]}}], "ESR_pattern's_standard_deviation_mT": {"whole": {"r²SCAN": 21.0, "LAK": 14.8, "HSE06": 19.1}, "without_the_nucleus_that_adds_most": {"r²SCAN": 17.8, "LAK": 12.0, "HSE06": 16.3}}, "run_times": ["r²SCAN single point with spin, and hyperfine couplings, in VASP (162 atoms): 1,940 s on 16 vCPUs (AMD EPYC).", "LAK single point with spin, and hyperfine couplings, in VASP (162 atoms): 2,084 s on 16 vCPUs (Intel Xeon).", "HSE06 single point with spin, and hyperfine couplings, in VASP (162 atoms): 4,098 s on 32 vCPUs (AMD EPYC)."]}